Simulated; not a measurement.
{"formula": "Mg5SnO4(BO3)2", "space_group": "C2/m", "property": "relaxed structure and formation energy", "method": {"name": "r²SCAN", "program": "dft", "known_error": "On oxides and halides in our tests, it missed measured formation enthalpies by 0.07 eV per atom and volumes by 1% on average. Its competing phases and elements may have used any of our builds. Put on one zero, their energies agreed within 0.13 meV per atom in nine of ten, but about one magnetic run in fifty ended in another state."}, "notes": ["A learned potential took the relaxation's first steps, and DFT finished it. No distortion of lower symmetry was looked for, except any that an order of spins or orbitals brings, so the crystal may be unstable against one.", "The values with spin–orbit coupling rest on a further run, with no atom moved. All the others leave it out.", "The hull is built from a list of measured and predicted phases of these elements, in the same method. Most of those were relaxed by a learned potential and then loosely by DFT, which in a few left the potential's cell as it was.", "A label such as Mg1 counts that element's sites, in the structure's order.", "Our list of phases has no other structure of this formula, so none was compared.", "The gap in r²SCAN is typically 20 to 30% too narrow, by our tests."], "caution": "Some of these results are doubtful; see the notes after them.", "values": {"formation_energy_eV_per_atom": -2.758, "energy_above_hull_meV_per_atom": 0, "cohesive_energy_eV_per_atom": 5.68, "band_gap_eV": 4.86, "density_g_per_cm3": 3.96, "volume_Å3_per_atom": 9.83, "magnetic_order": "none", "formation_energy_with_spin_orbit_eV_per_atom": -2.757, "band_gap_with_spin_orbit_eV": 4.86, "dimensions_of_bonding": 3, "is_polar": false, "nearest_neighbours_Å": {"B–O": 1.37, "Mg–O": 1.96, "Sn–O": 2.0}, "neighbours": {"Mg1, Mg2, Mg3, Mg4, Mg5, Mg6, Mg7 and Mg8": "6 O at 1.96 to 2.20 Å [MgO₆ octahedron, uneven bonds, angles 81 to 102°]", "Sn1 and Sn2": "6 O at 2.00 to 2.15 Å [SnO₆ octahedron, angles 82 to 100°]", "B1, B2, B3 and B4": "3 O at 1.37 to 1.41 Å", "O1, O2, O3, O4, O6, O7, O8 and O9": "1 B at 1.37 to 1.39 Å and 3 Mg at 2.09 to 2.19 Å", "O5, O10, O11 and O12": "1 B at 1.39 to 1.41 Å, 1 Sn at 2.13 to 2.15 Å and 2 Mg at 2.16 to 2.20 Å", "O13 and O14": "3 Mg at 1.96 to 2.02 Å and 1 Sn at 2.00 to 2.01 Å", "O15 and O16": "4 Mg at 2.06 to 2.18 Å and 1 Sn at 2.07 Å"}, "shortest_distances_of_other_pairs_Å": {"Mg–Mg": 2.78, "Mg–Sn": 2.89}, "lowest_mixture_of_other_formulas": [{"formula": "Mg3(BO3)2", "space_group": "Pnnm", "share_of_atoms": 0.611, "formation_energy_eV_per_atom": -2.884, "structure_is_from": "the Materials Project"}, {"formula": "Mg2SnO4", "space_group": "P4_122", "share_of_atoms": 0.389, "formation_energy_eV_per_atom": -2.511, "structure_is_from": "Alexandria"}], "energy_above_that_mixture_meV_per_atom": -19}, "structure": {"cell": {"a": 18.701, "b": 6.117, "c": 15.509, "beta": 127.07}, "sites": [["Mg", "4g", 0, 0.2395, 0], ["Mg", "4h", 0, 0.2413, 0.5], ["Mg", "4i", 0.0583, 0, 0.3797], ["Mg", "4i", 0.177, 0, 0.1177], ["Mg", "4i", 0.2431, 0, 0.9981], ["Mg", "4i", 0.2451, 0, 0.5002], ["Mg", "8j", 0.1391, 0.2526, 0.782], ["Mg", "8j", 0.1429, 0.2449, 0.282], ["Sn", "4i", 0.3221, 0, 0.8843], ["Sn", "4i", 0.437, 0, 0.6136], ["B", "4i", 0.0397, 0, 0.8588], ["B", "4i", 0.1809, 0, 0.6381], ["B", "4i", 0.3161, 0, 0.3577], ["B", "4i", 0.4553, 0, 0.1391], ["O", "4i", 0.0465, 0, 0.2371], ["O", "4i", 0.0527, 0, 0.9567], ["O", "4i", 0.0959, 0, 0.5429], ["O", "4i", 0.1121, 0, 0.8552], ["O", "4i", 0.1907, 0, 0.7355], ["O", "4i", 0.2426, 0, 0.3585], ["O", "4i", 0.2572, 0, 0.6439], ["O", "4i", 0.3067, 0, 0.2629], ["O", "4i", 0.3831, 0, 0.1411], ["O", "4i", 0.4035, 0, 0.4554], ["O", "4i", 0.4473, 0, 0.044], ["O", "4i", 0.4577, 0, 0.7647], ["O", "8j", 0.0197, 0.2536, 0.6429], ["O", "8j", 0.1232, 0.254, 0.1429], ["O", "8j", 0.155, 0.2582, 0.4229], ["O", "8j", 0.2321, 0.2583, 0.0771]], "relaxed_in": "r²SCAN", "before_relaxation": {"source": "a calculated one from the Alexandria database", "space_group": "C2/m", "cell": {"a": 18.918, "b": 6.2, "c": 15.686, "beta": 127.06}, "sites": [["Mg", "4g", 0, 0.241, 0], ["Mg", "4h", 0, 0.2415, 0.5], ["Mg", "4i", 0.0585, 0, 0.3799], ["Mg", "4i", 0.1783, 0, 0.1195], ["Mg", "4i", 0.2432, 0, 0.998], ["Mg", "4i", 0.2454, 0, 0.5004], ["Mg", "8j", 0.1386, 0.2534, 0.7812], ["Mg", "8j", 0.1435, 0.2453, 0.282], ["Sn", "4i", 0.3216, 0, 0.8839], ["Sn", "4i", 0.4371, 0, 0.6139], ["B", "4i", 0.0392, 0, 0.8585], ["B", "4i", 0.1805, 0, 0.6378], ["B", "4i", 0.3161, 0, 0.3579], ["B", "4i", 0.4552, 0, 0.1391], ["O", "4i", 0.0466, 0, 0.2363], ["O", "4i", 0.0521, 0, 0.956], ["O", "4i", 0.096, 0, 0.543], ["O", "4i", 0.1112, 0, 0.855], ["O", "4i", 0.19, 0, 0.7348], ["O", "4i", 0.2428, 0, 0.3584], ["O", "4i", 0.2566, 0, 0.6438], ["O", "4i", 0.307, 0, 0.2635], ["O", "4i", 0.3834, 0, 0.1412], ["O", "4i", 0.4032, 0, 0.4551], ["O", "4i", 0.4473, 0, 0.0443], ["O", "4i", 0.458, 0, 0.7655], ["O", "8j", 0.0193, 0.2529, 0.6425], ["O", "8j", 0.123, 0.2534, 0.1424], ["O", "8j", 0.1551, 0.258, 0.4219], ["O", "8j", 0.2332, 0.2581, 0.078]]}}, "notes_on_the_results": {"notes": ["Through its 6 O, each Mg shares edges with 4 to 7 Mg and 1 to 2 Sn, and corners with 2 to 4 Mg (Mg–O–Mg 114 to 167°), 0 to 2 Sn and 2 to 4 B. Through its 6 O, each Sn shares edges with 7 Mg, and corners with 4 Mg and 2 B. Through its 3 O, B1 shares corners with 9 Mg. Through their 3 O, B2 and B3 each share corners with 8 Mg and 1 Sn. Through its 3 O, B4 shares corners with 7 Mg and 2 Sn.", "The formation energy is relative to hcp Mg, grey Sn, α-rhombohedral B and O₂ molecules.", "The relaxed crystal is itself among the listed phases, one from the Materials Project, and the Materials Project or the COD lists a sample in its space group.", "No moments survive from a start with parallel spins.", "Whether the band gap is direct is left open, since the calculated cell is nearly 2 copies of a smaller one, whose bands it folds together."]}, "run_times": {"relaxation_and_ground_state": ["The learned potential PET-MAD, first guess at the structure, which DFT may not use (72 atoms): 28 s on 4 vCPUs (AMD EPYC).", "r²SCAN single point, 3 runs (72 atoms): from 10 s (15 k-points) to 30 s (24 k-points, spin-polarised) on 16 vCPUs (AMD EPYC), summing to 58 s.", "r²SCAN relaxation (72 atoms, 24 k-points, 5 steps): 20 s on 16 vCPUs (AMD EPYC).", "r²SCAN single point with band energies, 2 runs (72 atoms, 24 k-points): 19 s (bands at 19 k-points) and 43 s (bands at 61 k-points) on 16 vCPUs (AMD EPYC).", "r²SCAN+SOC single point with band energies (72 atoms, 15 k-points, bands at 12 k-points): 55 s on 16 vCPUs (AMD EPYC).", "Together these used 54 vCPU-minutes."]}}